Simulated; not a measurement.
{"formula": "Na2Y2NpS6", "space_group": "C2/m", "property": "relaxed structure and formation energy", "method": {"name": "r²SCAN+rVV10", "program": "dft", "known_error": "On compounds of Pa to Cm in our tests, with or without rVV10, it missed over 50 measured formation enthalpies by 0.07 to 0.08 eV per atom and 147 volumes by 2.2% on average."}, "notes": ["A learned potential took the relaxation's first steps, and DFT finished it. No distortion of lower symmetry was looked for, except any that an order of spins or orbitals brings, so the crystal may be unstable against one.", "The values with spin–orbit coupling rest on a further run, with no atom moved and the spins started along c. All the others leave it out. With Pa to Cm we haven't tested the coupling's effect on the formation energy against measurement, and it can differ much between functionals and between programs.", "The hull is built from a list of measured and predicted phases of these elements, in the same method. Most of those were relaxed by a learned potential and then loosely by DFT, which in a few left the potential's cell as it was.", "In our tests the cohesive energies of 22 transition metals missed by 0.4 eV per atom on average, and a compound carries its elements' errors in proportion.", "In our tests the cohesive energies of Th to Cm missed by up to 1 eV per atom.", "A label such as S1 counts that element's sites, in the structure's order.", "The formation energy is relative to bcc Na, hcp Y (ferromagnetic in r²SCAN+rVV10, unlike the real metal; the moments lower that metal by about 40 meV per Y atom), α-Np and orthorhombic S₈.", "Our list of phases has no other structure of this formula, so none was compared.", "A partly filled 5f shell has several states in r²SCAN, and a calculation can end in one that is up to 0.1 eV per atom above the lowest, with another gap and another ranking of the magnetic orders.", "The moments on neptunium are the spins alone, without the orbital moment, which opposes the spin and is usually as large or larger. The real moments on neptunium, and their order, may be quite different, or they may vanish.", "Neptunium has no stable isotope, so this crystal is radioactive.", "With spin–orbit coupling a gap in r²SCAN+rVV10 is usually too narrow, so it needn't be nearer the real one than the gap without.", "r²SCAN+rVV10 can choose the wrong magnetic order, or give one to a crystal that really has none."], "values": {"formation_energy_eV_per_atom": -2.04, "energy_above_hull_meV_per_atom": 34, "cohesive_energy_eV_per_atom": 5.16, "band_gap_eV": 1.52, "gap_is_direct": false, "least_direct_gap_eV": 1.53, "density_g_per_cm3": 4.04, "volume_Å3_per_atom": 24.41, "magnetic_order": "antiferromagnetic", "kind_of_order_is_decided_in_this_method": true, "net_moment_μB_per_formula_unit": 0.0, "formation_energy_with_spin_orbit_eV_per_atom": -2.038, "band_gap_with_spin_orbit_eV": 1.37, "dimensions_of_bonding": 3, "is_polar": false, "nearest_neighbours_Å": {"Np–S": 2.68, "Y–S": 2.73, "Na–S": 2.89}, "neighbours": {"Na": "6 S (2 at 2.89 and 4 at 2.91 Å) [NaS₆ octahedron, angles 84 to 95°]", "Y": "6 S (2 at 2.73, 2 at 2.74 and 2 at 2.75 Å) [YS₆ octahedron, angles 85 to 95°]", "Np": "6 S (2 at 2.68 and 4 at 2.71 Å) [NpS₆ octahedron, angles 86 to 94°]", "S1": "1 Np at 2.68 Å, 2 Y at 2.74 Å and 2 Na at 2.91 Å", "S2": "1 Np at 2.71 Å, 2 Y at 2.73 and 2.75 Å and 2 Na at 2.89 and 2.91 Å"}, "shortest_distances_of_other_pairs_Å": {"Y–Y": 3.94, "Na–Na": 3.95, "Y–Np": 3.97, "Na–Y": 3.99}, "lowest_mixture_of_other_formulas": [{"formula": "NaYS2", "space_group": "R-3m", "share_of_atoms": 0.727, "formation_energy_eV_per_atom": -2.157, "structure_is_from": "the Materials Project"}, {"formula": "Np3S5", "space_group": "Pnma", "share_of_atoms": 0.182, "formation_energy_eV_per_atom": -2.07, "structure_is_from": "the Materials Project"}, {"formula": "NpS3", "space_group": "P2_1/m", "share_of_atoms": 0.091, "formation_energy_eV_per_atom": -1.421, "structure_is_by_analogy": true}], "energy_above_that_mixture_meV_per_atom": 34}, "structure": {"cell": {"a": 6.89, "b": 11.896, "c": 6.941, "beta": 109.29}, "sites": [["Na", "4g", 0, 0.1689, 0], ["Y", "4h", 0, 0.3345, 0.5], ["Np", "2c", 0, 0, 0.5], ["S", "4i", 0.2499, 0, 0.2741], ["S", "8j", 0.2379, 0.1662, 0.7255]], "relaxed_in": "r²SCAN+rVV10", "before_relaxation": {"source": "a calculated one from the Alexandria database", "space_group": "C2/m", "cell": {"a": 6.926, "b": 11.948, "c": 7.113, "beta": 108.89}, "sites": [["Na", "4g", 0, 0.1689, 0], ["Y", "4h", 0, 0.3342, 0.5], ["Np", "2c", 0, 0, 0.5], ["S", "4i", 0.2502, 0, 0.2801], ["S", "8j", 0.2351, 0.1658, 0.7201]]}}, "notes_on_the_results": {"notes": ["Through its 6 S, Na shares edges with 3 Na, 4 Y and 2 Np, and corners with 4 Y and 2 Np. Through its 6 S, Y shares edges with 4 Na, 3 Y and 3 Np, and corners with 4 Na. Through its 6 S, Np shares edges with 4 Na and 6 Y, and corners with 4 Na.", "Its gap is called direct or indirect in the zone of the magnetic cell, which is twice as large as the crystal's primitive cell and folds its bands. r²SCAN puts the filled 5f levels of neptunium too high and the empty ones too low, so the real gap may be much wider than r²SCAN's."]}, "run_times": {"relaxation_and_ground_state": ["The learned potential PET-OMat, first guess at the structure, which DFT may not use (11 atoms): 9 s on 4 vCPUs (AMD EPYC).", "r²SCAN+rVV10 single point, 7 runs (11 atoms): from 12 s (32 k-points, light settings) to 57 s (32 k-points, spin-polarised) on 4 vCPUs (AMD EPYC), summing to 4.1 min.", "r²SCAN+rVV10 single point, 8 runs (spin-polarised): from 36 s (22 atoms, 16 k-points, light settings) to 2.0 min (22 atoms, 80 k-points) on 16 vCPUs, summing to 7.0 min.", "r²SCAN+rVV10 relaxation (11 atoms, 32 k-points, spin-polarised, 6 steps): 48 s on 16 vCPUs (AMD EPYC).", "r²SCAN+rVV10 single point with band energies, 3 runs (22 atoms, spin-polarised): from 61 s (12 k-points, bands at 11 k-points) to 4.4 min (80 k-points, bands at 57 k-points) on 16 vCPUs, summing to 8.4 min.", "r²SCAN+rVV10+SOC single point with band energies, 2 runs (22 atoms, 12 k-points): 3.3 min (bands at 11 k-points) and 23 min (with a search for the band edges over many further k-points) on 16 vCPUs.", "Together these used 12 vCPU-hours."]}}